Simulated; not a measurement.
{"formula": "K2Pd3S4", "space_group": "Fddd", "property": "band gap under pressure", "method": {"name": "r²SCAN, from cells of slightly less and more volume with the shape and atoms relaxed, at 0 K", "program": "dft", "known_error": "In our tests of r²SCAN on nine mostly stiff crystals without moments, the gap's dE/d ln V was on average 1.0 eV from the measured one and its dE/dP 7 meV per GPa, though a soft crystal's error per GPa can be many times that."}, "notes": ["The remaining notes are on the crystal's structure and ground state.", "The gap in r²SCAN is typically 20 to 30% too narrow, by our tests."], "caution": "Some of these results are doubtful; see the notes after them.", "values": {"gap_slope_with_pressure_meV_per_GPa": -14.7, "gap_slope_with_log_volume_eV": 0.37, "least_direct_gap_slope_with_log_volume_eV": 0.52, "hydrostatic_bulk_modulus_GPa": 25.2}, "structure": {"origin_choice": 2, "cell": {"a": 6.12, "b": 10.704, "c": 25.839}, "sites": [["K", "16g", 0.125, 0.125, 0.5467], ["Pd", "8a", 0.125, 0.125, 0.125], ["Pd", "16g", 0.125, 0.125, 0.3742], ["S", "32h", 0.1192, 0.2912, 0.0651]], "relaxed_in": "r²SCAN", "starting_structure": "a calculated one from the Materials Project"}, "ground_state": {"method": "r²SCAN", "program": "dft", "energy_above_hull_meV_per_atom": 0, "band_gap_eV": 1.36, "magnetic_order": "none"}, "notes_on_the_results": {"notes": ["With 2% less and more volume (steps of 0.02 in ln V), and the shape and atoms relaxed, the pressure changes by +0.53 and −0.47 GPa, which is a bulk modulus of 25.2 GPa. Each 1% of volume changes a by 0.09%, b by 0.24% and c by 0.67%.", "The r²SCAN gap changes by −8 meV when squeezed and by +7 meV when stretched, so dE/d ln V is 0.37 eV and dE/dP is −14.7 meV per GPa.", "The least direct gap changes by −11 meV when squeezed and by +10 meV when stretched, so its dE/d ln V is 0.52 eV and its dE/dP is −20.8 meV per GPa.", "A slope of under 1 eV in the volume is within the method's error, so even its sign is unsure."]}, "run_times": {"this_property": ["r²SCAN relaxation in a fixed cell, 6 runs (18 atoms, 96 k-points): from 11 s (1 step) to 22 s (4 steps) on 16 vCPUs (AMD EPYC), summing to 93 s.", "r²SCAN single point with band energies, 3 runs (18 atoms, 30 k-points, bands at 25 k-points): 8 to 9 s each on 16 vCPUs (AMD EPYC), summing to 26 s.", "Together these used 32 vCPU-minutes."]}}